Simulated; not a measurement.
{"formula": "AgInI2", "space_group": "C2/m", "property": "refractive index and optical absorption", "method": {"name": "r²SCAN+rVV10 by independent particles, moved to HSE06's gap, without excitons, local fields, phonons or spin–orbit coupling", "program": "dft", "known_error": "In our tests on 54 crystals with direct gaps over 1.2 eV, it missed the refractive index measured below the gap by 3% on average, while Abbe numbers were about a quarter too high, and absorption near the edge was often only half the measured."}, "notes": ["If p, d or f levels of I form a band edge, spin–orbit coupling mixes them, which can shrink the spread between polarisations.", "The onsets share the error of HSE06's gap. In our tests on 80 compounds of Cu or Ag, HSE06 missed the measured gap by 0.35 eV on average, and was usually too narrow.", "Coordinates of k are in the reciprocal axes of the conventional cell.", "The remaining notes are on the crystal's structure and ground state.", "r²SCAN+rVV10 puts Cu's and Ag's filled d levels too high, so such a compound's gap is typically 1 to 2 eV too narrow, and can close."], "caution": "Some of these results are doubtful; see the notes after them.", "structure": {"cell": {"a": 16.354, "b": 4.685, "c": 8.879, "beta": 119.96}, "sites": [["Ag", "4i", 0.0985, 0, 0.1314], ["In", "4i", 0.3888, 0, 0.4849], ["I", "4i", 0.0417, 0, 0.7696], ["I", "4i", 0.2889, 0, 0.7316]], "relaxed_in": "r²SCAN+rVV10", "starting_structure": "a calculated one from the Alexandria database"}, "values": {"refractive_index_at_long_wavelengths": 2.46, "electronic_permittivity": 6.03, "refractive_index_at_589_nm": 2.71, "refractive_index_at_589_nm_by_polarisation": {"at 13° from c": 2.59, "along b": 2.7, "at 17° from a": 2.83}, "birefringence_at_long_wavelengths": 0.121, "birefringence_at_589_nm": 0.238, "abbe_number": null, "onset_of_direct_absorption_at_1_per_μm_eV": 2.38, "onset_above_band_gap_eV": 0.08, "onset_of_direct_absorption_at_10_per_μm_eV": 3.04, "direct_absorption_at_589_nm_per_μm": 0, "efficiency_of_an_ideal_solar_cell_0.5_μm_thick_by_direct_absorption_percent": 13.7}, "ground_state": {"method": "r²SCAN+rVV10", "program": "dft", "energy_above_hull_meV_per_atom": 84, "magnetic_order": "none"}, "notes_on_the_results": {"notes": ["Every transition is moved up by 0.40 eV, which makes the least direct gap 2.30 eV, as in HSE06. That is also its band gap.", "The transition across r²SCAN+rVV10's least direct gap, at the zone-boundary point k = (1, 0, 0), is allowed: its Kane energy 2|p|²/m is 2.17 eV, as a mean over polarisations.", "Some polarisation reaches 1 per μm at 2.31 eV, and at 2.90 eV all of them do, a spread of 0.59 eV. The first polarisation lies nearly perpendicular to the bc plane and the last along b, 90° apart.", "Up to 9 eV, the mean ε₂, smoothed by 0.1 eV, has peaks of 9.6 at 4.9 eV and 5.0 at 7.2 eV.", "The mean index rises by 0.2628 from 656 to 486 nm, for an Abbe number of 6.5, which doesn't count, since the crystal absorbs at or near those wavelengths.", "Sunlight (AM1.5G) offers 8.9 mA/cm² above the band gap of 2.30 eV, of which a film 500 nm thick on a mirror, with no reflection at its front, absorbs 7.5. With only the radiative loss of a perfect absorber with that gap, a film's efficiency would be 13.7%.", "Spin–orbit coupling, which is left out, narrows the least direct gap by 0.08 eV, and may move the onsets by as much."]}, "run_times": {"this_property": ["HSE06 single point with band energies (8 atoms, 36 k-points, bands at 4 k-points): 36 s on 16 vCPUs (Intel Xeon).", "r²SCAN+rVV10 single point with independent-particle optics (8 atoms, 60 k-points, 30-point k-mesh for the optics, 117 bands, k·p interpolation between the k-points): 83 s on 4 vCPUs (Intel Xeon).", "r²SCAN+rVV10 single point with independent-particle optics (8 atoms, 60 k-points, 1 k-point for the optics, 18 empty bands): 47 s on 4 vCPUs (Intel Xeon).", "Together these used 18 vCPU-minutes."]}}